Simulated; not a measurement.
{"step": "AlH2I* → AlHI* + H*", "face": "η₂-CuAl(001)", "about": "Part of a network of reactions for the thermal atomic layer deposition of CuAl on itself. The slab was cut from the crystal at rev-vdW-DF2's lattice (a = 12.064, b = 4.085, c = 6.914 Å), and is 11.3 Å thick, with its lowest 70% of atoms held and Al and Cu outermost. That cell is monoclinic, with β = 124.9°. In rev-vdW-DF2 it had the lowest surface energy of 43 endings of 6 low-index faces that aren't polar, each in its smallest cell, at chemical potentials midway between those of the film's equilibria with its two neighbouring solids. In rev-vdW-DF2's tests of this slab with Cl, CO and an adatom, a finer k-mesh than the energies' moved an energy of adsorption by up to 0.02 eV (1.6%), a wider cell (where the site was the same) by 0.01 eV (1.1%), and more held layers by 0.05 eV (3.6%), where the percentages are of those energies' mean size. The film is taken to be this form of the crystal, though it may grow in another, or be amorphous.", "method": "Plane-wave PAW DFT in our DFT code. rev-vdW-DF2 made the structures and vibrations, from starts that learned potentials proposed, and r²SCAN+rVV10, optB88-vdW and RPBE are single points on those structures. optB88-vdW is close kin to rev-vdW-DF2, so their agreement shows little, and RPBE has no dispersion, so it binds large fragments too weakly. A star marks what is adsorbed. Each fragment is alone in its cell on a clean face, where a film that grows is crowded and rough. Energies are electronic, with no zero-point energy unless they say so. The slab is Al60Cu55, with its lowest 80 atoms held, in a cell of 1.23 nm² by 27.5 Å, with a dipole correction. Its k-mesh is 2×2 shifted for structures and 3×3 shifted for energies, which are extrapolated from a Gaussian smearing of 0.2 eV. Each energy had a search for lower electronic states. rev-vdW-DF2's also tested for a magnet, and the other methods have spin only where it found one. Wavenumbers are with the slab held still, so by the reduced mass the stretch of a bond to one of its atoms is too low, by up to about half where that atom is much the lighter. Reactants and products are each at their lowest found, and apart, from runs that aren't among those timed here. Free molecules and solids were relaxed in rev-vdW-DF2 too, in cells and meshes of their own, and each method has one cutoff for them and the slab. Atoms count as bonded within 1.22 times the sum of their covalent radii plus 0.1 Å, and hollows of different stacking aren't told apart.", "search": "The learned potential PET-MAD began 18 scans and 40 guesses with the bonds half made, and refined the lowest, which it also tried at 24 other places. Another learned potential climbed from 32 copies of the lowest tops. DFT tried 3 of the lowest paths, and a lower one may exist. Moves between sites and conformers are taken to be faster than the step. One calculator jumped between all these structures, which is the likely cause of any warning on its trajectory's energy.", "known_errors": ["Against 15 barriers of small molecules on Ru, Rh, Ir and NiAl, derived from measurements (three are those of functionals that match molecular beams, one of them RPBE), the mean absolute error was 0.41 eV (46% of the mean size) in rev-vdW-DF2, 0.50 (55%) in r²SCAN+rVV10, 0.35 (39%) in optB88-vdW and 0.16 (18%) in RPBE. On average rev-vdW-DF2 put the 7 from the gas 0.56 eV (77%) too low, the 5 splittings on the surface 0.29 eV (31%) too low and the 3 recombinations 0.28 eV (22%) too high. In rev-vdW-DF2, 29 differences between them of over 0.2 eV (0.87 on average) were 58% off, and 86% had the right sign. So rev-vdW-DF2 missed our pass mark (0.2 eV and 25%, with differences under 50% off and 85% right in sign). RPBE met it. Trends between faces are barely tested. No measured case had a halogen, a precursor or a large ligand, or was on Mo or a silicide.", "In all 26 whole reactions that were checked against tabulated enthalpies (of metal halides, carbonyls and RuO₄), all four methods put the way from the gaseous precursor to the film too far uphill, by a mean 1.6 to 1.9 eV a molecule (47% to 57% of the mean size). Their spread doesn't show this error, and how it's shared among the steps is unknown.", "A random 162 steps were searched again on PET-MAD alone, about three times as hard and from another seed. In rev-vdW-DF2 its top was over 0.1 eV lower (about 14% of a typical barrier) in 24, and that much higher in 11. Only 10 of the lower ones were converged saddles that lead to the products, and those were at most 0.5 eV lower.", "As a test of the program alone, VASP made r²SCAN+rVV10 single points on the same structures for 1099 steps of smaller fragments without spin. Its barriers differed from our DFT code's by a mean 0.004 eV (0.6% of their mean size), and by at most 0.03."], "outcome": "The top is a saddle that was converged on DFT's forces, with a negative curvature along its mode. DFT relaxations from its two sides gave the structures before and after it. Those could stop at 0.05 eV/Å, so either may be a shelf and no true minimum.", "reaction_energy_eV": {"rev-vdW-DF2": 0.1, "r²SCAN+rVV10": 0.21, "optB88-vdW": 0.08, "RPBE": 0.26, "range": "0.18 eV, 111% of their mean size (0.13 eV without RPBE)", "signs": "agree"}, "in_rev-vdW-DF2": {"apart": {"AlH2I*": "Al to 3 Al and 2 Cu; H to 1 Al (×2)", "AlHI*": "Al to 3 Al and 2 Cu; H to 1 Al; I to 1 Al", "H*": "H to 1 Al"}, "along_the_path": {"before": {"eV_against_the_top_on_the_structures_mesh": -0.31, "parting_Al1–H2_Å": 1.76, "bonded": "Al to 2 Al and 2 Cu; H to 1 Cu; H to 1 Al; I to 1 Al"}, "top": {"eV_against_the_top_on_the_structures_mesh": 0.0, "parting_Al1–H2_Å": 2.66, "bonded": "Al to 3 Al and 2 Cu; H to 1 Al and 1 Cu; H to 1 Al; I to 1 Al"}, "after": {"eV_against_the_top_on_the_structures_mesh": 0.0, "parting_Al1–H2_Å": 2.75, "bonded": "Al to 3 Al and 2 Cu; H to 1 Al and 1 Cu; H to 1 Al; I to 1 Al"}}, "at_the_top": {"bonds_to_the_slab_Å": {"Al1–Cu(s)": [2.52, 2.64], "Al1–Al(s)": [2.57, 2.68, 3.07], "H2–Cu(s)": [1.6], "H2–Al(s)": [2.03], "H3–Al(s)": [1.77], "I4–Al(s)": [2.85]}, "own_bonds_Å": {"Al1–H3": 1.74, "Al1–I4": 2.68}, "bader_charge_e": -0.95, "bader_charges_e": {"Al1": 1.03, "H2": -0.43, "H3": -0.84, "I4": -0.71}, "work_function_eV": {"clean": 4.09, "with_it": 4.23}, "d_band_centre_of_the_bonded_atoms_when_clean_eV": -3.59, "largest_move_of_a_slab_atom_Å": 0.24, "wavenumbers_cm-1": "166i 32 51 85 146 233 306 490 626 1156 1256 1457", "structure_Å": "Al1 0.00 0.00 1.56; H2 -1.99 -1.76 1.30; H3 -1.55 0.77 1.77; I4 1.18 2.02 2.87; Cu(s) 0.09 0.28 -1.06; Al(s) 1.32 2.32 0.04; Cu(s) -1.03 -1.72 0.02; Al(s) -2.12 0.73 0.09; Al(s) 1.56 -1.51 0.18; Al(s) -3.45 -1.78 -0.10"}}, "notes": ["No barrier was sought between the gas and its adsorbed state."], "run_times": ["a search for a fragment's poses with the learned potential PET-MAD (119 atoms): 285 s on 16 vCPUs (Intel Xeon).", "a search for a step's saddles with the learned potential PET-MAD (119 atoms): 1,445 s on 16 vCPUs (Intel Xeon).", "rev-vdW-DF2 search for a saddle and its ends in our DFT code, with the learned potential PET-MAD choosing the steps (119 atoms): 1,103 s on 16 vCPUs (AMD EPYC).", "rev-vdW-DF2 relaxation of a slab in our DFT code (115 atoms): 109 s on 16 vCPUs (Intel Xeon).", "rev-vdW-DF2 single point on a slab in our DFT code, with a search for lower electronic states, 3 runs (115 to 119 atoms): 61 to 731 s each on 16 vCPUs (Intel Xeon).", "r²SCAN+rVV10 single point on a slab in our DFT code, with a search for lower electronic states, 2 runs (115 to 119 atoms): 171 to 178 s each on 16 vCPUs (AMD EPYC).", "optB88-vdW single point on a slab in our DFT code, with a search for lower electronic states, 2 runs (115 to 119 atoms): 72 to 266 s each on 16 vCPUs (AMD EPYC, Intel Xeon).", "RPBE single point on a slab in our DFT code, with a search for lower electronic states, 2 runs (115 to 119 atoms): 43 to 220 s each on 16 vCPUs (AMD EPYC, Intel Xeon).", "searches for saddles and their ends with a learned potential, and not DFT (119 atoms): 6 s on one shared H100.", "rev-vdW-DF2 force constants of an adsorbate by finite differences in our DFT code (119 atoms): 849 s on 16 vCPUs (Intel Xeon)."]}